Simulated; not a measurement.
{"material": "amorphous SiO₂/largely crystalline HfO₂ with an oxide layer of 75% Ta and 25% Lu", "family": "dipole layers between amorphous silica and largely crystalline hafnia", "design": {"dopant": "Lu", "codopant": "Ta", "share": 75}, "added_cations_1e14_per_cm2": {"Lu": 1.81, "Ta": 5.44}, "method": "Learned potentials made this structure. NEP89 quenched the two films, and PET-MAD relaxed them, and then, with every mass set to 25 u, melted the middle of the stack at 5000 K, held it at 3200 K for 4.5 ps, cooled it to 1400 K in 9 ps and then to 100 K, and relaxed it. r²SCAN at 500 eV (PAW, Γ point, dipole correction) then relaxed it for up to 12 steps, towards 0.12 eV/Å. Atoms tagged 0 stayed where the potentials put them, and those tagged 2 moved as one body. The undoped stacks' and crystalline oxides' values were calculated beforehand in the DFT code, with the same PAW files. A threshold shift is the vacuum step of a blank, which is the same stack with a layer of HfO₂, less this stack's.", "check_against_measurements": "This method missed its check: for six elements, differences between mean shifts were 0.32 V off, where 0.25 was allowed and predicting no change gives 0.44. That supports a large change's direction, and not its size. The other quantities are unchecked. No measured shift was compared for Lu.", "limits": "There is no silicon channel, gate metal or fixed charge, and the layer was put at the interface by hand. The potentials have no explicit long-range electrostatics. PET-MAD's energies favour large dipoles more than r²SCAN's do, so it probably exaggerates differences between layers. The slab's free faces can set its gap. The melt's height is fixed by an assumed volume for each oxide, which the added thickness mostly repeats.", "note": "This is one small glass. Its step scatters from glass to glass by 0.6 to 1.2 V, depending on the layer, so only the mean of many is a prediction. A state's shares are as the DFT code divides it among the atoms, and another division would give other shares.", "zero_of_the_shifts": "The blank only adds HfO₂ to HfO₂, which should shift nothing, yet its vacuum step lies 0.26 ± 0.05 V from that of the stack with no layer, for an unknown cause. So the zero of these shifts is unsure by about that much, and those from the blank were mostly more negative than the measured ones.", "threshold_shift_of_all_cells_V": {"mean": 0.035, "standard_error": 0.078, "cells": 127, "mean_from_the_stack_with_no_layer": 0.296}, "r2SCAN": {"vacuum_step_hafnia_less_silica_eV": -0.818, "slab_gap_eV": 3.587, "highest_filled_state_shares": {"O": 0.94, "Si": 0.02, "Hf": 0.01, "Ta": 0.01, "Lu": 0.02}, "lowest_empty_state_shares": {"O": 0.35, "Si": 0.01, "Hf": 0.05, "Ta": 0.59, "Lu": 0.0}, "threshold_shift_V": -0.878, "largest_force_left_eV_per_angstrom": 0.065, "dopants": {"Lu": {"effective_coordination_number": 5.01, "oxygen_bond_angstrom": 2.218, "share_of_its_oxygens_on_Si": 0.45, "share_of_its_oxygens_on_Hf": 0.18}, "Ta": {"effective_coordination_number": 5.12, "oxygen_bond_angstrom": 1.947, "share_of_its_oxygens_on_Si": 0.29, "share_of_its_oxygens_on_Hf": 0.54}}, "Si_O_Si_bridges": 41, "oxygens_on_one_Si": 13, "O_O_bonds": 0}, "structure_from_the_learned_potentials": {"cell_angstrom": [10.5, 10.5, 30.0], "elements": "O O O O O Si Si O O O O O O O Si O O Si O O O Si Si Si Si O O Si O O O Si O Si O O O O O O O Si O O O Si O Si O O Si Si O O Si O Si O O Si Si O O O Si O Si O O Si O Si O O O O Hf Hf O Hf Hf O O O O O O O O Hf O O Hf Hf O Hf O Hf Hf O O O Hf O Hf Hf O Hf O Hf O O O O Hf O Hf Hf O Hf O Hf O Hf O O O O O O O O O O O O O O O Hf Hf Hf O O O O Ta O O O Ta O O Ta Ta Ta O Lu Ta O O O O Lu O O O O O O", "tags": "00010000110000011110000101110100111110010010011010111110110100111001111021121221221111122221212221111121122211212212122211121112221211222121211211111111111111111111111111", "positions_angstrom": [[8.595, 2.858, 5.466], [7.49, 2.323, 7.776], [4.572, 2.184, 8.06], [4.367, 4.575, 12.592], [8.938, 7.068, 8.717], [7.246, 3.088, 6.367], [4.482, 1.883, 6.471], [7.182, 4.684, 6.65], [7.624, 4.516, 12.018], [6.078, 2.939, 10.169], [0.291, 10.341, 8.13], [3.583, 8.041, 6.014], [9.866, 8.601, 6.424], [5.073, 6.066, 6.578], [10.054, 2.414, 6.068], [10.037, 4.712, 12.943], [1.894, 3.776, 12.279], [4.814, 2.032, 9.67], [4.946, 0.412, 9.666], [5.875, 2.416, 5.787], [7.478, 7.368, 6.616], [3.532, 6.531, 6.618], [8.811, 2.454, 8.698], [0.938, 6.564, 15.424], [6.568, 6.095, 7.153], [8.565, 3.451, 9.951], [3.29, 9.513, 11.007], [7.368, 10.171, 15.748], [2.935, 6.519, 8.139], [3.23, 5.011, 10.313], [10.207, 0.818, 5.73], [3.209, 9.513, 6.602], [0.033, 0.613, 14.57], [10.086, 7.178, 9.896], [2.735, 10.194, 13.556], [0.873, 9.749, 16.99], [9.038, 1.109, 9.65], [2.65, 5.409, 5.804], [6.499, 6.269, 8.774], [3.649, 2.545, 10.702], [4.184, 0.282, 6.226], [2.167, 3.931, 6.345], [0.905, 6.193, 9.562], [8.343, 9.506, 8.243], [10.048, 2.59, 7.678], [5.9, 7.071, 9.997], [7.121, 0.105, 14.203], [9.527, 10.202, 9.14], [8.347, 6.626, 13.587], [0.786, 3.398, 5.642], [3.355, 3.927, 11.562], [3.9, 9.664, 12.578], [10.094, 8.876, 10.077], [5.148, 8.348, 9.482], [0.932, 4.192, 13.507], [2.064, 4.099, 7.98], [4.04, 9.568, 9.588], [4.472, 8.24, 13.0], [1.741, 9.798, 6.006], [8.803, 5.613, 12.398], [8.673, 8.107, 7.448], [3.147, 9.31, 8.204], [9.351, 6.528, 11.184], [7.734, 8.539, 15.686], [6.341, 1.121, 13.198], [3.262, 2.797, 5.941], [2.335, 5.307, 9.05], [6.126, 6.68, 11.453], [7.342, 1.867, 12.109], [7.4, 3.177, 11.111], [5.804, 2.319, 14.158], [0.245, 10.005, 6.54], [4.002, 2.701, 24.467], [5.095, 2.648, 20.862], [7.582, 0.945, 18.925], [1.561, 2.7, 24.528], [8.994, 0.916, 20.44], [2.71, 4.45, 24.102], [9.21, 7.949, 22.514], [1.025, 9.64, 18.96], [0.122, 6.199, 23.003], [9.251, 9.705, 24.464], [5.178, 6.333, 20.77], [10.41, 4.488, 18.941], [2.589, 6.121, 20.467], [5.138, 9.694, 20.817], [10.258, 7.851, 18.902], [9.25, 2.704, 24.466], [6.809, 2.702, 24.521], [2.709, 0.949, 24.101], [6.49, 0.952, 22.703], [7.829, 6.158, 20.546], [7.956, 4.451, 24.095], [1.008, 2.72, 19.087], [1.561, 9.698, 24.526], [0.124, 2.701, 22.998], [9.213, 0.958, 22.51], [6.401, 9.815, 19.17], [3.654, 0.88, 20.435], [7.831, 9.706, 20.677], [3.319, 9.418, 16.238], [6.682, 5.398, 14.886], [2.709, 7.948, 24.104], [2.32, 7.896, 18.734], [1.057, 6.208, 19.135], [5.372, 6.202, 22.994], [6.486, 4.452, 22.704], [7.957, 7.951, 24.096], [2.561, 9.647, 20.566], [6.463, 2.699, 19.205], [3.962, 0.952, 22.516], [4.7, 6.678, 18.299], [6.81, 6.202, 24.519], [4.003, 9.704, 24.473], [8.901, 7.968, 20.427], [3.961, 7.956, 22.517], [3.784, 7.958, 20.267], [7.959, 0.952, 24.093], [1.238, 0.951, 22.712], [0.125, 9.699, 22.997], [10.376, 6.199, 20.86], [9.018, 4.425, 20.438], [2.422, 4.244, 18.482], [5.372, 2.701, 22.995], [2.566, 2.624, 20.472], [8.424, 3.087, 15.262], [10.386, 2.754, 20.852], [1.236, 4.452, 22.716], [1.563, 6.199, 24.534], [4.005, 6.202, 24.47], [10.323, 9.621, 20.829], [6.81, 9.702, 24.522], [2.59, 0.713, 18.552], [4.51, 9.066, 18.424], [9.207, 4.458, 22.511], [3.959, 4.456, 22.514], [9.251, 6.201, 24.475], [7.885, 2.694, 20.701], [1.238, 7.946, 22.715], [1.456, 9.835, 15.065], [5.371, 9.702, 22.998], [3.718, 4.383, 20.32], [6.036, 10.329, 16.725], [6.488, 7.953, 22.705], [1.608, 5.38, 14.482], [7.132, 7.951, 19.045], [6.507, 6.004, 19.038], [5.034, 1.076, 18.873], [4.389, 7.003, 15.519], [7.294, 6.218, 17.214], [8.05, 6.679, 15.55], [9.89, 6.245, 15.879], [3.402, 1.727, 16.205], [3.654, 7.588, 17.042], [9.804, 1.944, 15.7], [4.083, 0.393, 17.219], [5.231, 4.406, 19.034], [2.447, 3.703, 16.237], [6.166, 3.586, 15.497], [7.646, 4.394, 18.894], [0.536, 2.569, 17.061], [10.464, 0.933, 19.062], [6.336, 2.766, 17.121], [5.135, 6.34, 13.435], [8.582, 0.559, 16.348], [4.428, 4.183, 15.675], [5.12, 0.316, 12.513], [1.899, 6.427, 16.773], [0.826, 3.07, 14.648], [1.017, 7.958, 14.673]]}, "structure_after_r2SCAN": {"cell_angstrom": [10.5, 10.5, 30.0], "elements": "O O O O O Si Si O O O O O O O Si O O Si O O O Si Si Si Si O O Si O O O Si O Si O O O O O O O Si O O O Si O Si O O Si Si O O Si O Si O O Si Si O O O Si O Si O O Si O Si O O O O Hf Hf O Hf Hf O O O O O O O O Hf O O Hf Hf O Hf O Hf Hf O O O Hf O Hf Hf O Hf O Hf O O O O Hf O Hf Hf O Hf O Hf O Hf O O O O O O O O O O O O O O O Hf Hf Hf O O O O Ta O O O Ta O O Ta Ta Ta O Lu Ta O O O O Lu O O O O O O", "tags": "00010000110000011110000101110100111110010010011010111110110100111001111021121221221111122221212221111121122211212212122211121112221211222121211211111111111111111111111111", "positions_angstrom": [[8.595, 2.858, 5.466], [7.49, 2.323, 7.776], [4.572, 2.184, 8.06], [4.36, 4.416, 12.524], [8.938, 7.068, 8.717], [7.246, 3.088, 6.367], [4.482, 1.883, 6.471], [7.182, 4.684, 6.65], [7.573, 4.444, 11.98], [6.078, 2.895, 10.137], [0.291, 10.341, 8.13], [3.583, 8.041, 6.014], [9.866, 8.601, 6.424], [5.073, 6.066, 6.578], [10.054, 2.414, 6.068], [10.004, 4.558, 12.769], [1.855, 3.673, 12.058], [4.84, 1.966, 9.638], [5.004, 0.354, 9.604], [5.875, 2.416, 5.787], [7.478, 7.368, 6.616], [3.532, 6.531, 6.618], [8.811, 2.454, 8.698], [0.978, 6.383, 15.21], [6.568, 6.095, 7.153], [8.572, 3.455, 9.937], [3.262, 9.478, 10.937], [7.443, 9.986, 15.534], [2.935, 6.519, 8.139], [3.288, 4.954, 10.252], [10.207, 0.818, 5.73], [3.209, 9.513, 6.602], [0.039, 0.406, 14.33], [10.095, 7.172, 9.881], [2.792, 10.136, 13.466], [0.892, 9.476, 16.762], [9.034, 1.108, 9.638], [2.65, 5.409, 5.804], [6.499, 6.269, 8.774], [3.651, 2.434, 10.642], [4.184, 0.282, 6.226], [2.167, 3.931, 6.345], [0.926, 6.194, 9.568], [8.343, 9.506, 8.243], [10.048, 2.59, 7.678], [5.929, 7.064, 10.003], [7.234, -0.107, 13.975], [9.527, 10.202, 9.14], [8.415, 6.556, 13.474], [0.786, 3.398, 5.642], [3.356, 3.824, 11.458], [3.912, 9.546, 12.483], [10.092, 8.865, 10.07], [5.155, 8.317, 9.485], [0.908, 4.038, 13.302], [2.064, 4.099, 7.98], [4.058, 9.542, 9.556], [4.384, 8.075, 12.867], [1.741, 9.798, 6.006], [8.791, 5.516, 12.292], [8.673, 8.107, 7.448], [3.147, 9.31, 8.204], [9.339, 6.461, 11.113], [7.819, 8.363, 15.56], [6.41, 0.935, 13.037], [3.262, 2.797, 5.941], [2.335, 5.307, 9.05], [6.208, 6.64, 11.437], [7.393, 1.739, 11.977], [7.4, 3.109, 11.068], [5.838, 2.108, 13.998], [0.245, 10.005, 6.54], [4.106, 2.402, 24.192], [5.189, 2.367, 20.591], [7.657, 0.673, 18.667], [1.665, 2.402, 24.253], [9.075, 0.641, 20.173], [2.814, 4.151, 23.827], [9.314, 7.651, 22.238], [1.097, 9.357, 18.729], [0.226, 5.9, 22.728], [9.355, 9.406, 24.189], [5.279, 6.027, 20.534], [10.502, 4.204, 18.668], [2.682, 5.829, 20.207], [5.232, 9.402, 20.546], [10.324, 7.558, 18.632], [9.354, 2.405, 24.191], [6.913, 2.403, 24.246], [2.813, 0.651, 23.826], [6.594, 0.653, 22.428], [7.92, 5.875, 20.312], [8.06, 4.152, 23.82], [1.103, 2.427, 18.824], [1.665, 9.399, 24.251], [0.228, 2.403, 22.722], [9.317, 0.659, 22.235], [6.483, 9.541, 18.908], [3.745, 0.596, 20.172], [7.922, 9.432, 20.406], [3.335, 9.202, 16.014], [6.779, 5.215, 14.671], [2.814, 7.65, 23.828], [2.383, 7.634, 18.518], [1.14, 5.924, 18.88], [5.476, 5.903, 22.718], [6.59, 4.153, 22.429], [8.061, 7.652, 23.82], [2.655, 9.371, 20.31], [6.552, 2.424, 18.956], [4.066, 0.653, 22.241], [4.728, 6.464, 18.16], [6.914, 5.904, 24.244], [4.107, 9.405, 24.198], [8.976, 7.685, 20.161], [4.065, 7.657, 22.242], [3.875, 7.664, 20.021], [8.063, 0.653, 23.818], [1.342, 0.652, 22.437], [0.229, 9.4, 22.722], [10.469, 5.911, 20.587], [9.116, 4.14, 20.168], [2.511, 3.978, 18.214], [5.476, 2.403, 22.72], [2.659, 2.342, 20.203], [8.459, 2.912, 15.045], [10.484, 2.471, 20.577], [1.34, 4.154, 22.441], [1.667, 5.9, 24.259], [4.11, 5.903, 24.195], [10.411, 9.325, 20.556], [6.915, 9.404, 24.246], [2.655, 0.45, 18.295], [4.578, 8.837, 18.144], [9.311, 4.159, 22.236], [4.063, 4.157, 22.238], [9.355, 5.902, 24.2], [7.98, 2.411, 20.444], [1.342, 7.647, 22.44], [1.449, 9.626, 14.862], [5.476, 9.404, 22.723], [3.802, 4.097, 20.053], [6.084, 10.132, 16.453], [6.592, 7.654, 22.43], [1.622, 5.196, 14.264], [7.201, 7.674, 18.812], [6.574, 5.725, 18.833], [5.111, 0.808, 18.615], [4.577, 6.852, 15.381], [7.293, 5.938, 17.007], [8.114, 6.505, 15.4], [9.953, 6.044, 15.715], [3.461, 1.536, 15.974], [3.726, 7.396, 16.858], [9.853, 1.761, 15.453], [4.143, 0.172, 16.953], [5.304, 4.135, 18.761], [2.528, 3.498, 15.985], [6.253, 3.404, 15.291], [7.728, 4.119, 18.655], [0.614, 2.311, 16.804], [10.546, 0.655, 18.806], [6.407, 2.533, 16.882], [5.147, 6.193, 13.34], [8.638, 0.389, 16.138], [4.516, 4.03, 15.485], [5.195, 0.114, 12.37], [1.977, 6.243, 16.521], [0.833, 2.878, 14.399], [1.041, 7.754, 14.41]]}, "run_times": ["melt and quench of 2 cells with the learned potential PET-MAD, 64 runs (170 atoms): 3,289 to 6,056 s each on 4 vCPUs (AMD EPYC, Intel Xeon).", "r²SCAN relaxation, 127 runs (170 atoms): 133 to 1,243 s each on 16 vCPUs (AMD EPYC, Intel Xeon).", "HSE06 single point, 4 runs (170 atoms): 658 to 1,104 s each on 16 vCPUs (AMD EPYC, Intel Xeon)."]}